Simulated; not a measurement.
{"material": "amorphous SiO₂/largely crystalline HfO₂ with an oxide layer of 50% Mo and 50% Y", "family": "dipole layers between amorphous silica and largely crystalline hafnia", "design": {"dopant": "Y", "codopant": "Mo", "share": 50}, "added_cations_1e14_per_cm2": {"Mo": 3.63, "Y": 3.63}, "method": "Learned potentials made this structure. NEP89 quenched the two films, and PET-MAD relaxed them, and then, with every mass set to 25 u, melted the middle of the stack at 5000 K, held it at 3200 K for 4.5 ps, cooled it to 1400 K in 9 ps and then to 100 K, and relaxed it. r²SCAN at 500 eV (PAW, Γ point, dipole correction) then relaxed it for up to 12 steps, towards 0.12 eV/Å. Atoms tagged 0 stayed where the potentials put them, and those tagged 2 moved as one body. The undoped stacks' and crystalline oxides' values were calculated beforehand in the DFT code, with the same PAW files. A threshold shift is the vacuum step of a blank, which is the same stack with a layer of HfO₂, less this stack's.", "check_against_measurements": "This method missed its check: for six elements, differences between mean shifts were 0.32 V off, where 0.25 was allowed and predicting no change gives 0.44. That supports a large change's direction, and not its size. The other quantities are unchecked. No measured shift was compared for Mo. Measured with Y alone, in other stacks: −0.14 V for 0.1 nm of its oxide, and −0.22 V for 0.7 nm (Zheng et al., IEEE Transactions on Electron Devices, 2022).", "limits": "There is no silicon channel, gate metal or fixed charge, and the layer was put at the interface by hand. The potentials have no explicit long-range electrostatics. PET-MAD's energies favour large dipoles more than r²SCAN's do, so it probably exaggerates differences between layers. The slab's free faces can set its gap. The melt's height is fixed by an assumed volume for each oxide, which the added thickness mostly repeats.", "note": "This is one small glass. Its step scatters from glass to glass by 0.6 to 1.2 V, depending on the layer, so only the mean of many is a prediction. A state's shares are as the DFT code divides it among the atoms, and another division would give other shares.", "zero_of_the_shifts": "The blank only adds HfO₂ to HfO₂, which should shift nothing, yet its vacuum step lies 0.26 ± 0.05 V from that of the stack with no layer, for an unknown cause. So the zero of these shifts is unsure by about that much, and those from the blank were mostly more negative than the measured ones. This layer's mean shift is negative from the blank and positive from the stack with no layer, so the calculation doesn't show which way it moves a threshold.", "threshold_shift_of_all_cells_V": {"mean": -0.226, "standard_error": 0.074, "cells": 128, "mean_from_the_stack_with_no_layer": 0.039}, "r2SCAN": {"vacuum_step_hafnia_less_silica_eV": -0.546, "slab_gap_eV": 2.327, "highest_filled_state_shares": {"O": 0.95, "Si": 0.0, "Hf": 0.05, "Mo": 0.0, "Y": 0.0}, "lowest_empty_state_shares": {"O": 0.38, "Si": 0.0, "Hf": 0.04, "Mo": 0.56, "Y": 0.02}, "threshold_shift_V": -1.382, "largest_force_left_eV_per_angstrom": 0.11, "dopants": {"Mo": {"effective_coordination_number": 3.89, "oxygen_bond_angstrom": 1.762, "share_of_its_oxygens_on_Si": 0.06, "share_of_its_oxygens_on_Hf": 0.5}, "Y": {"effective_coordination_number": 5.64, "oxygen_bond_angstrom": 2.255, "share_of_its_oxygens_on_Si": 0.16, "share_of_its_oxygens_on_Hf": 0.53}}, "Si_O_Si_bridges": 46, "oxygens_on_one_Si": 4, "O_O_bonds": 0}, "structure_from_the_learned_potentials": {"cell_angstrom": [10.5, 10.5, 30.0], "elements": "O O O O Si O O Si Si Si O O Si O O O O Si Si O O O O O Si Si O Si O O O O O Si Si Si O Si Si Si Si O O O O O O Si O O O O O O O O O O Si Si Si O O Si O O Si O O O Si O O O O O Hf O O Hf O O O O Hf O O O O O O O Hf O Hf O Hf O O Hf O O Hf Hf Hf Hf O Hf Hf O O Hf O O Hf O O O O O O Hf Hf O Hf O O O O O Hf Hf Hf O O Hf O Hf O O Hf O O O O O Mo Mo O O Y O O Y Y O O O O Mo O O O O O Mo Y O O O", "tags": "10110100000110001001000101100101011111111000110110010101111011101001000121111222212212211111221112221112111221121212212121112112121222221221122211111111111111111111111111", "positions_angstrom": [[2.44, 6.7, 10.3], [8.428, 9.501, 7.403], [1.223, 2.612, 9.608], [0.85, 6.184, 12.967], [6.46, 1.243, 5.926], [7.202, 6.546, 11.716], [7.334, 5.438, 5.643], [0.918, 10.482, 6.441], [5.293, 10.36, 8.171], [8.407, 6.592, 6.102], [3.147, 2.494, 6.01], [9.094, 4.936, 12.648], [6.483, 7.857, 11.029], [2.041, 4.934, 5.98], [6.105, 4.55, 7.893], [6.341, 0.931, 7.519], [5.185, 10.382, 9.769], [0.314, 2.493, 8.253], [7.405, 8.448, 8.098], [1.791, 9.982, 10.158], [0.814, 1.424, 7.163], [8.409, 8.034, 5.271], [5.873, 8.886, 7.71], [4.52, 5.051, 10.208], [0.693, 5.272, 6.847], [5.22, 10.371, 11.401], [5.586, 1.392, 11.902], [3.574, 0.929, 6.055], [9.287, 2.164, 8.646], [5.407, 2.775, 9.657], [3.861, 0.274, 7.53], [3.764, 9.987, 11.954], [2.281, 0.068, 5.543], [0.556, 9.465, 9.251], [2.328, 6.109, 13.75], [0.078, 5.144, 11.99], [6.964, 3.768, 11.565], [0.985, 6.594, 9.611], [9.077, 1.254, 9.975], [7.473, 5.086, 12.375], [2.181, 10.295, 11.734], [7.872, 6.982, 7.594], [10.147, 10.115, 5.492], [5.003, 0.852, 5.256], [6.332, 9.254, 11.869], [0.181, 7.97, 9.7], [0.218, 3.897, 7.512], [6.381, 2.39, 10.892], [2.013, 1.432, 11.861], [9.927, 5.966, 6.076], [1.153, 6.205, 8.075], [4.921, 7.443, 10.832], [7.592, 0.254, 5.266], [1.31, 9.548, 12.819], [3.555, 4.084, 8.02], [7.538, 1.386, 10.353], [3.46, 5.884, 12.567], [6.759, 5.058, 13.844], [0.918, 2.387, 11.205], [6.264, 4.364, 6.261], [3.824, 6.271, 11.006], [9.718, 10.316, 9.622], [0.049, 5.541, 10.439], [4.898, 4.13, 8.934], [9.898, 1.824, 11.259], [6.743, 2.852, 5.812], [3.355, 4.049, 6.394], [0.892, 3.739, 12.136], [0.94, 9.397, 7.645], [4.732, 4.597, 5.706], [8.635, 9.6, 5.794], [7.351, 8.259, 9.717], [4.552, 9.547, 22.928], [8.415, 7.795, 21.104], [0.564, 0.807, 20.955], [5.177, 2.629, 18.921], [9.85, 4.496, 19.014], [7.321, 0.8, 24.688], [2.023, 9.545, 22.722], [0.781, 2.547, 24.31], [7.321, 7.803, 24.7], [7.217, 6.785, 16.157], [7.321, 4.296, 24.694], [4.878, 4.301, 24.736], [4.446, 0.584, 19.506], [4.878, 7.795, 24.739], [4.557, 2.549, 22.923], [5.927, 4.296, 20.826], [8.429, 0.858, 21.044], [5.904, 0.847, 20.852], [3.175, 4.176, 20.912], [5.416, 9.208, 15.086], [6.026, 2.548, 24.317], [9.8, 9.546, 22.931], [4.495, 4.549, 19.443], [1.558, 2.376, 15.888], [7.022, 2.558, 20.645], [4.879, 0.799, 24.739], [7.272, 6.056, 22.739], [6.025, 9.547, 24.32], [8.443, 4.173, 20.887], [3.181, 7.767, 21.132], [9.653, 0.741, 19.336], [0.776, 6.048, 24.313], [1.57, 2.533, 20.652], [1.69, 9.56, 20.592], [0.138, 2.554, 19.149], [3.438, 7.797, 23.208], [6.021, 6.048, 24.32], [0.736, 5.931, 18.732], [7.221, 1.04, 15.792], [8.685, 7.799, 23.221], [2.728, 1.629, 18.487], [7.271, 9.549, 22.735], [7.234, 6.081, 20.57], [4.555, 6.049, 22.92], [10.134, 4.301, 24.741], [8.542, 6.068, 19.028], [2.074, 7.8, 24.686], [5.695, 9.452, 19.229], [9.801, 6.051, 22.927], [1.745, 6.119, 20.583], [7.181, 9.45, 20.624], [3.125, 0.945, 21.029], [3.441, 4.298, 23.205], [0.703, 7.798, 16.712], [7.782, 2.113, 18.735], [2.028, 2.55, 22.722], [5.72, 6.098, 19.049], [2.075, 4.294, 24.679], [4.525, 7.812, 19.56], [3.443, 0.798, 23.205], [8.689, 4.299, 23.22], [10.134, 0.799, 24.739], [9.804, 2.551, 22.927], [0.78, 9.545, 24.312], [0.664, 7.803, 20.573], [8.692, 0.798, 23.217], [2.074, 0.795, 24.676], [2.583, 7.42, 14.639], [6.381, 2.15, 17.281], [2.025, 6.054, 22.726], [10.132, 7.796, 24.744], [7.277, 2.553, 22.733], [2.031, 5.0, 14.923], [2.982, 4.207, 17.699], [2.909, 2.584, 16.973], [4.402, 9.525, 16.387], [9.532, 2.093, 14.461], [9.442, 9.736, 14.845], [1.146, 9.022, 14.896], [5.948, 7.718, 20.971], [0.652, 4.388, 20.774], [0.112, 3.915, 15.135], [9.939, 7.888, 18.63], [8.42, 9.594, 19.032], [3.209, 6.218, 19.128], [9.924, 4.3, 16.994], [4.107, 7.984, 17.282], [6.335, 5.448, 15.629], [2.858, 10.165, 15.796], [5.102, 0.433, 17.379], [6.781, 3.992, 16.64], [9.741, 0.914, 17.063], [3.203, 9.481, 19.262], [8.98, 0.784, 15.51], [2.34, 6.412, 16.9], [0.513, 9.824, 18.949], [4.452, 2.501, 16.137], [4.658, 5.731, 15.862]]}, "structure_after_r2SCAN": {"cell_angstrom": [10.5, 10.5, 30.0], "elements": "O O O O Si O O Si Si Si O O Si O O O O Si Si O O O O O Si Si O Si O O O O O Si Si Si O Si Si Si Si O O O O O O Si O O O O O O O O O O Si Si Si O O Si O O Si O O O Si O O O O O Hf O O Hf O O O O Hf O O O O O O O Hf O Hf O Hf O O Hf O O Hf Hf Hf Hf O Hf Hf O O Hf O O Hf O O O O O O Hf Hf O Hf O O O O O Hf Hf Hf O O Hf O Hf O O Hf O O O O O Mo Mo O O Y O O Y Y O O O O Mo O O O O O Mo Y O O O", "tags": "10110100000110001001000101100101011111111000110110010101111011101001000121111222212212211111221112221112111221121212212121112112121222221221122211111111111111111111111111", "positions_angstrom": [[2.488, 6.766, 10.226], [8.428, 9.501, 7.403], [1.224, 2.605, 9.606], [0.926, 6.192, 12.848], [6.46, 1.243, 5.926], [7.188, 6.549, 11.652], [7.334, 5.438, 5.643], [0.918, 10.482, 6.441], [5.293, 10.36, 8.171], [8.407, 6.592, 6.102], [3.147, 2.494, 6.01], [9.118, 4.965, 12.528], [6.509, 7.895, 11.003], [2.041, 4.934, 5.98], [6.105, 4.55, 7.893], [6.341, 0.931, 7.519], [5.204, 10.398, 9.764], [0.314, 2.493, 8.253], [7.405, 8.448, 8.098], [1.821, 10.013, 10.11], [0.814, 1.424, 7.163], [8.409, 8.034, 5.271], [5.873, 8.886, 7.71], [4.59, 5.112, 10.151], [0.693, 5.272, 6.847], [5.25, 10.387, 11.396], [5.616, 1.408, 11.898], [3.574, 0.929, 6.055], [9.287, 2.164, 8.646], [5.364, 2.763, 9.652], [3.861, 0.274, 7.53], [3.79, 10.011, 11.925], [2.281, 0.068, 5.543], [0.567, 9.472, 9.249], [2.42, 6.074, 13.591], [0.111, 5.152, 11.924], [7.013, 3.774, 11.442], [1.016, 6.62, 9.595], [9.067, 1.241, 9.956], [7.502, 5.085, 12.27], [2.205, 10.278, 11.695], [7.872, 6.982, 7.594], [10.147, 10.115, 5.492], [5.003, 0.852, 5.256], [6.37, 9.279, 11.857], [0.196, 7.982, 9.714], [0.218, 3.897, 7.512], [6.387, 2.383, 10.851], [1.987, 1.408, 11.868], [9.927, 5.966, 6.076], [1.153, 6.205, 8.075], [4.949, 7.524, 10.735], [7.592, 0.254, 5.266], [1.364, 9.455, 12.733], [3.555, 4.084, 8.02], [7.523, 1.362, 10.305], [3.549, 5.867, 12.43], [6.813, 4.989, 13.732], [0.905, 2.361, 11.194], [6.264, 4.364, 6.261], [3.878, 6.334, 10.908], [9.725, 10.314, 9.61], [0.115, 5.514, 10.372], [4.898, 4.13, 8.934], [9.88, 1.823, 11.234], [6.743, 2.852, 5.812], [3.355, 4.049, 6.394], [0.884, 3.722, 12.121], [0.94, 9.397, 7.645], [4.732, 4.597, 5.706], [8.635, 9.6, 5.794], [7.399, 8.302, 9.711], [4.874, 9.269, 22.494], [8.736, 7.528, 20.632], [0.869, 0.532, 20.527], [5.47, 2.356, 18.547], [10.109, 4.188, 18.644], [7.643, 0.523, 24.253], [2.345, 9.267, 22.287], [1.103, 2.269, 23.876], [7.643, 7.525, 24.265], [7.221, 6.757, 16.0], [7.643, 4.018, 24.259], [5.2, 4.023, 24.302], [4.75, 0.332, 19.123], [5.2, 7.517, 24.304], [4.878, 2.271, 22.488], [6.23, 4.043, 20.39], [8.743, 0.589, 20.607], [6.216, 0.584, 20.459], [3.488, 3.917, 20.482], [5.475, 9.065, 14.635], [6.348, 2.27, 23.882], [10.122, 9.269, 22.496], [4.788, 4.282, 19.016], [1.831, 2.133, 15.518], [7.321, 2.288, 20.228], [5.201, 0.522, 24.304], [7.594, 5.778, 22.304], [6.347, 9.269, 23.885], [8.757, 3.876, 20.457], [3.494, 7.498, 20.701], [9.959, 0.466, 18.901], [1.098, 5.77, 23.878], [1.88, 2.238, 20.217], [1.993, 9.283, 20.175], [0.444, 2.264, 18.698], [3.76, 7.52, 22.773], [6.342, 5.77, 23.885], [0.989, 5.633, 18.357], [7.42, 0.921, 15.324], [9.007, 7.521, 22.787], [3.005, 1.39, 18.176], [7.593, 9.271, 22.3], [7.502, 5.812, 20.142], [4.877, 5.772, 22.485], [10.455, 4.023, 24.306], [8.789, 5.754, 18.609], [2.396, 7.523, 24.251], [5.98, 9.202, 18.83], [10.123, 5.773, 22.492], [2.041, 5.82, 20.181], [7.477, 9.199, 20.199], [3.435, 0.655, 20.633], [3.763, 4.021, 22.77], [0.806, 7.548, 16.44], [8.075, 1.843, 18.304], [2.35, 2.272, 22.287], [5.998, 5.839, 18.605], [2.396, 4.017, 24.244], [4.82, 7.558, 19.137], [3.765, 0.52, 22.77], [9.011, 4.022, 22.785], [10.456, 0.521, 24.305], [10.126, 2.273, 22.492], [1.102, 9.267, 23.877], [0.982, 7.517, 20.192], [9.013, 0.521, 22.782], [2.396, 0.518, 24.241], [2.721, 7.363, 14.484], [6.645, 1.943, 16.887], [2.347, 5.776, 22.292], [10.454, 7.518, 24.309], [7.598, 2.276, 22.298], [2.174, 4.896, 14.687], [3.188, 3.927, 17.338], [3.167, 2.308, 16.623], [4.578, 9.337, 16.03], [9.837, 1.809, 14.056], [9.501, 9.473, 14.36], [1.23, 8.921, 14.827], [6.256, 7.449, 20.537], [0.959, 4.078, 20.373], [0.362, 3.625, 14.819], [10.13, 7.596, 18.364], [8.681, 9.35, 18.595], [3.493, 5.956, 18.716], [10.077, 3.966, 16.636], [4.349, 7.779, 16.897], [6.437, 5.342, 15.521], [3.014, 10.068, 15.596], [5.405, 0.188, 16.993], [6.965, 3.871, 16.465], [10.011, 0.525, 16.582], [3.492, 9.237, 18.838], [9.157, 0.528, 15.059], [2.5, 6.198, 16.628], [0.791, 9.532, 18.547], [4.713, 2.279, 15.783], [4.74, 5.509, 15.701]]}, "run_times": ["melt and quench of 2 cells with the learned potential PET-MAD, 64 runs (170 atoms): 2,051 to 5,493 s each on 4 vCPUs (AMD EPYC, Intel Xeon).", "r²SCAN relaxation, 128 runs (170 atoms): 131 to 1,350 s each on 16 vCPUs (AMD EPYC, Intel Xeon).", "HSE06 single point, 4 runs (170 atoms): 487 to 845 s each on 16 vCPUs (AMD EPYC, Intel Xeon)."]}